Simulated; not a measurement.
{"formula": "LaYCu2", "space_group": "Amm2", "property": "Bader charges", "method": {"name": "r²SCAN, with Bader's analysis of the density", "program": "our DFT code", "known_error": "In our tests on over 100 crystals, our DFT code's and VASP's mean charges of an element differed by 0.01 e in the median, and by about 0.3 e at most, in perchlorates, where our DFT code's match a calculation with all the electrons."}, "notes": ["A Bader charge is not an oxidation state: in a salt it's usually smaller, and in an alloy it also counts how the atoms share the space.", "Our own script averages the atoms' charges, and gives any maximum of the density on a bond between two like atoms of a non-metal or metalloid to those atoms.", "Electrons between the atoms, as in an electride, count as an atom's unless the density has a maximum there."], "caution": "The crystal's structure or ground state is in some doubt; see the notes after the results.", "values": {"mean_charges_e": {"La": 1.15, "Y": 1.46, "Cu": -1.31}, "mean_basin_volumes_Å3": {"La": 25.1, "Y": 18.9, "Cu": 24.5}}, "structure": {"cell": {"a": 4.552, "b": 3.885, "c": 10.526}, "sites": [["La", "2a", 0, 0, 0], ["Y", "2b", 0.5, 0, 0.2786], ["Cu", "2a", 0, 0, 0.7117], ["Cu", "2b", 0.5, 0, 0.5777]], "relaxed_in": "r²SCAN", "starting_structure": "a calculated one from the Alexandria database"}, "ground_state": {"method": "r²SCAN", "program": "our DFT code", "energy_above_hull_meV_per_atom": 32, "magnetic_order": "none"}, "notes_on_the_results": {"notes": ["The remaining notes are on the crystal's structure and ground state.", "Learned potentials relaxed some other structures of this formula and put them higher, and DFT didn't calculate them, so one may still be lower."]}, "run_times": {"this_property": ["Our DFT code, r²SCAN single point with Bader charges (4 atoms, 2,352 k-points): 75 s on 4 vCPUs (AMD EPYC)."]}}